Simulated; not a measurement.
{"formula": "Li3Ni3Sn2", "space_group": "R3m", "property": "optical response and colour of a metal", "method": {"name": "r²SCAN", "program": "dft", "known_error": "In our tests on 21 metals, its reflectance near 633 nm missed the measured one by 4 percentage points in the median, but by 19 to 28 in copper, TiN and AuAl₂, and in an earlier test by 38 in VN."}, "notes": ["The spectrum is that of independent particles, without local fields or spin–orbit coupling. The free electrons' damping isn't calculated, but taken as 0.1 eV. The transitions between bands are smeared by 0.1 eV, and their lifetimes, which would smooth peaks and dips, are left out.", "A reflectance is a flat surface's at normal incidence, and the colour is that of its mirror reflection in daylight. They and ε are means over polarisations. The film is free-standing and has that mean ε, and the sunlight is AM1.5G. The sphere is far smaller than the wavelength, and a value for a range is a mean over photon energy. The dip is the lowest clear local minimum from 390 to 750 nm, and its place is only rough.", "The lowest plasmon is taken as the first energy at which ε₁ rises through zero with an ε₂ under 2, or under 5 if that zero is sharp. The strongest peak of energy loss can lie far higher. Over 8 eV ε₁ often grazes zero, so the plasmon can be many eV wide, and another zero could have counted. Its energy hasn't been tested against measurement."], "values": {"unscreened_plasma_energy_of_free_electrons_eV": 4.58, "least_unscreened_plasma_energy_over_polarisations_eV": 3.37, "polarisation_of_plasmon_and_onset": "across c", "lowest_plasmon_eV": 14.09, "interband_onset_eV": null, "reflectance_percent": {"450 nm": 39, "550 nm": 46, "633 nm": 59, "650 nm": 60}, "permittivity_at_633_nm": {"ε1": -6.1, "ε2": 9.4}, "dip_in_reflectance": {"wavelength_nm": 400, "reflectance_percent": 32}, "interband_ε2": {"0.5 eV": 101, "0.75 eV": 72, "1 eV": 29, "1.25 eV": 14, "1.5 eV": 12, "2 eV": 8.7, "3 eV": 7.1, "5 eV": 5.6}, "plasmonic_quality_−ε1/ε2_at_633_nm": 0.66, "colour_CIELAB": {"L*": 75, "a*": 6, "b*": 11, "C*": 13}, "sunlight_absorbed_by_an_opaque_piece_percent": 37, "daylight_through_a_10_nm_film_percent": 45, "width_of_hyperbolic_range_eV": 0.0, "absorption_of_a_small_sphere_in_water_um2_per_um3": {"400 to 700 nm": 28, "700 to 1350 nm": 6.0}, "mean_interband_ε2_from_800_to_2500_nm": 41}, "structure": {"cell": {"a": 4.257, "c": 20.88}, "sites": [["Li", "3a", 0, 0, 0], ["Li", "3a", 0, 0, 0.1265], ["Li", "3a", 0, 0, 0.5008], ["Ni", "3a", 0, 0, 0.3743], ["Ni", "3a", 0, 0, 0.6242], ["Ni", "3a", 0, 0, 0.8777], ["Sn", "3a", 0, 0, 0.2532], ["Sn", "3a", 0, 0, 0.748]], "relaxed_in": "r²SCAN", "starting_structure": "a calculated one from the Alexandria database"}, "ground_state": {"method": "r²SCAN", "program": "dft", "energy_above_hull_meV_per_atom": 15, "magnetic_order": "none"}, "notes_on_the_results": {"notes": ["The free electrons' plasma energy is 4.58 eV (5.1 across c and 3.4 along c). The plasmon is given for light polarised across c, where the crystal conducts best. That polarisation's ε₁ first rises through zero at 2.93 eV, but with an ε₂ of 7.2 that is too damped to count as a plasmon. The lowest zero that is sharp, or has little loss, is the plasmon at 14.09 eV.", "Up to 8 eV, the mean ε₂ of the transitions between bands has local peaks of 11 at 3.7 eV and 7.3 at 6.5 eV. For light polarised across c, the ε₂ of the transitions between bands is already over 1 at 0.3 eV, the lowest energy that is looked at, so no onset is given. A clear window, in which it stays under 1 just above the plasmon, is looked for only where the plasmon lies under 5 eV.", "At 633 nm, depending on the polarisation, it reflects 59% across c and 57% along c, a contrast of 2 points.", "Between 0.5 and 5 eV, a small sphere of it in water absorbs with its most prominent peak at 2.93 eV, where its cross-section for each volume is 33 μm² per μm³ and ε is 0.03 + 7.2i for the polarisation that absorbs most. By 5 eV that cross-section has risen further, to 69. The sphere's plasmon needs ε₁ near −3.5 and a small ε₂.", "From 5.72 eV to 6.16 eV, ε₁ is negative for one polarisation and positive for another, and that is the widest of several such stretches. But to count as hyperbolic it has to be larger in size than ε₂ in both, and no such range is 0.05 eV wide. Within that stretch it comes nearest at 5.96 eV, where ε is 0.87 + 7.1i across c and −1.2 + 7.0i along c."]}, "run_times": {"this_property": ["r²SCAN single point with independent-particle optics (8 atoms, 500 k-points, 97 bands, k·p interpolation between the k-points): 1.9 min on 4 vCPUs (Intel Xeon)."]}}